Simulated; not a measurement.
{"formula": "YCoGa", "space_group": "C2/m", "property": "magnetic ground state among collinear orders", "method": {"name": "r²SCAN", "program": "dft", "known_error": "On metals of V to Ni other than oxides and halides in our tests, it told rightly whether a magnet has a net moment or is an antiferromagnet in 82 of 96, made strong magnets' net moments 14% too large on average, and gave moments to 13 of 22 that have no magnetic order. Its competing phases and elements may have used any of our builds. Put on one zero, their energies agreed within 0.13 meV per atom in nine of ten, but about one magnetic run in fifty ended in another state."}, "notes": ["The moments are spins alone, and a site's is that within a sphere whose radius is about 0.4 of its atom's shortest bond.", "r²SCAN puts the magnetic metals Cr, Fe and Co too low in energy beside many of their compounds, so one that has been made can seem unstable, most of all where that element is among its competing phases.", "Plain r²SCAN's moments in the antiferromagnetic metals that we tested were about right where the measured ones are large, but 1 to 2 μB too high where those are about 2 μB or less. Plain r²SCAN also gives moments, small or large, to many metals that have no magnetic order."], "caution": "Some of these results are doubtful; see the notes after them.", "structure": {"cell": {"a": 11.682, "b": 4.035, "c": 4.943, "beta": 104.69}, "sites": [["Y", "4i", 0.1156, 0, 0.3207], ["Co", "4i", 0.2121, 0, 0.8935], ["Ga", "4i", 0.4108, 0, 0.2046]], "relaxed_in": "r²SCAN", "starting_structure": "a calculated one from the Alexandria database"}, "values": {"magnetic_order": "antiferromagnetic", "kind_of_order_is_decided_in_this_method": true, "net_moment_μB_per_formula_unit": 0.0, "site_moments_μB": {"Co": [1.32, -1.32]}, "list_of_orders": [{"order": "the ground state's order (spins opposed in none of the Co–Co pairs at 2.35 Å, all at 4.65 Å and all at 5.27 Å)", "energy_meV_per_magnetic_atom": -11.1}, {"order": "spins opposed in none of the Co–Co pairs at 2.35 Å, none at 4.65 Å and all at 5.27 Å", "energy_meV_per_magnetic_atom": -3.1}, {"order": "parallel spins", "energy_meV_per_magnetic_atom": 0}, {"order": "spins opposed in none of the Co–Co pairs at 2.35 Å, all at 4.65 Å and none at 5.27 Å", "energy_meV_per_magnetic_atom": 5.0}, {"order": "spins opposed in all of the Co–Co pairs at 2.35 Å, all at 4.65 Å and all at 5.27 Å (0.5 μB on Co)", "energy_meV_per_magnetic_atom": 96}]}, "ground_state": {"method": "r²SCAN", "program": "dft", "energy_above_hull_meV_per_atom": 94}, "notes_on_the_results": {"notes": ["By their coarse meshes of k-points, the list's energies can be several meV off.", "Another structure of this formula, one from the Materials Project in space group Pnma, lies 42 meV per atom below the crystal.", "Spins are parallel out to 4.04 Å, and opposed in all of the Co–Co pairs at 4.66 Å and in all at 4.94 Å.", "This is the lowest state found from 13 collinear starts. The list's distances and energies, per Co, are from rougher runs with fewer k-points, on the structure relaxed from parallel spins. With the two compared states relaxed and with the full k-points, this state lies 12.6 meV per Co below parallel spins. The list leaves out further states, from +57 up."]}}